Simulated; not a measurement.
{"formula": "Sr3Au9Sn2", "space_group": "Immm", "property": "plasma frequency and Fermi velocity", "method": {"name": "r²SCAN", "program": "The DFT code and BoltzTraP2 26.3.1", "known_error": "In our tests on 28 metals, its plasma frequencies missed the measured ones by 13% in the median and were mostly too high, most of all in the magnets Fe and FeSn, at 1.7 and 2.6 times the measured."}, "notes": ["BoltzTraP2 interpolated the bands from 818 irreducible k-points. The sums over the Fermi surface are at 300 K, without spin–orbit coupling. The plasma frequency is Drude's, unscreened. All electrons are taken to have one mean free path λ, which isn't calculated. Correlations that make electrons heavier are left out."], "structure": {"cell": {"a": 4.726, "b": 9.705, "c": 14.086}, "sites": [["Sr", "2a", 0, 0, 0], ["Sr", "4i", 0, 0, 0.2849], ["Au", "2d", 0.5, 0, 0.5], ["Au", "8l", 0, 0.2896, 0.1407], ["Au", "8l", 0, 0.3599, 0.3429], ["Sn", "4h", 0, 0.1836, 0.5]], "relaxed_in": "r²SCAN", "starting_structure": "a calculated one from the Alexandria database"}, "values": {"plasma_frequency_eV": 4.0, "rms_fermi_velocity_1e5_m_per_s": 7.15, "resistivity_times_mean_free_path_1e-16_ohm_m2": 23.7, "lowest_plasma_frequency_eV": 3.86, "highest_plasma_frequency_eV": 4.26, "resistivity_times_mean_free_path_along_best_axis_1e-16_ohm_m2": 21.0, "resistivity_times_mean_free_path_along_worst_axis_1e-16_ohm_m2": 25.3}, "ground_state": {"method": "r²SCAN", "program": "dft", "energy_above_hull_meV_per_atom": 30, "magnetic_order": "none"}, "notes_on_the_results": {"notes": ["The plasma frequency is 4.26 eV along a, 3.86 along b and 3.86 along c, with a root mean square of 4.00. On their own k-mesh, these sums have 0.28 states per eV and atom at the Fermi level.", "The resistivity times λ is 21.0 × 10⁻¹⁶ Ω m² along a, 25.3 along b and 25.3 along c, with a harmonic mean of 23.7."]}, "run_times": {"this_property": ["r²SCAN single point with band energies, 8 runs (14 atoms, 135 k-points): from 9 s (bands at 54 k-points) to 54 s (bands at 320 k-points) on 16 vCPUs (AMD EPYC), summing to 4.7 min.", "BoltzTraP2, band interpolation and Boltzmann transport, 4 runs (14 atoms, 6 bands): from 6 s (54 irreducible k-points) to 11 s (818 irreducible k-points) on 4 vCPUs (AMD EPYC), summing to 33 s.", "Together these used 77 vCPU-minutes."]}}